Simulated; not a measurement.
{"formula": "Li2AgPbCl6", "space_group": "C2/c", "property": "Bader charges", "method": {"name": "r²SCAN+rVV10, with Bader's analysis of the density", "program": "our DFT code", "known_error": "In our tests on over 100 crystals, our DFT code's and VASP's mean charges of an element differed by 0.01 e in the median, and by about 0.3 e at most, in perchlorates, where our DFT code's match a calculation with all the electrons."}, "notes": ["Sites are numbered by element in the order of the structure's list, and are given only where an element's atoms differ by 0.05 e or more.", "A Bader charge is not an oxidation state: in a salt it's usually smaller, and in an alloy it also counts how the atoms share the space.", "Our own script averages the atoms' charges, and gives any maximum of the density on a bond between two like atoms of a non-metal or metalloid to those atoms.", "The values leave out spin–orbit coupling.", "The remaining notes are on the crystal's structure and ground state.", "Without a U, the gap in r²SCAN+rVV10 of a compound with moments on an open d shell can be several times too narrow.", "r²SCAN+rVV10 can choose the wrong magnetic order, or give one to a crystal that really has none."], "values": {"mean_charges_e": {"Li": 0.9, "Ag": 0.84, "Pb": 1.37, "Cl": -0.67}, "charges_of_unlike_sites_e": {"Cl1": -0.6, "Cl2": -0.79, "Cl3": -0.62}, "mean_basin_volumes_Å3": {"Li": 3.6, "Ag": 18.8, "Pb": 22.7, "Cl": 30.3}}, "structure": {"cell": {"a": 13.234, "b": 10.608, "c": 6.848, "beta": 106.59}, "sites": [["Li", "8f", 0.2155, 0.0994, 0.2687], ["Ag", "4e", 0, 0.3566, 0.25], ["Pb", "4e", 0, 0.8366, 0.25], ["Cl", "8f", 0.101, 0.38, 0.6048], ["Cl", "8f", 0.1295, 0.0423, 0.5056], ["Cl", "8f", 0.1501, 0.2929, 0.1197]], "relaxed_in": "r²SCAN+rVV10", "starting_structure": "a calculated one from the Alexandria database"}, "ground_state": {"method": "r²SCAN+rVV10", "program": "our DFT code", "energy_above_hull_meV_per_atom": 43, "magnetic_order": "antiferromagnetic"}, "run_times": {"this_property": ["Our DFT code, r²SCAN+rVV10 single point with Bader charges (20 atoms, 105 k-points, spin-polarised): 2.3 min on 16 vCPUs (Intel Xeon)."]}}